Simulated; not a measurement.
{"formula": "TlNiP3O9", "space_group": "R3", "property": "effective masses", "method": {"name": "r²SCAN+U without spin–orbit coupling or phonons, as the bare bands' conductivity masses, averaged over each edge's carriers at 300 K", "program": "The DFT code and BoltzTraP2 26.3.1"}, "notes": ["A carrier's mass is the harmonic mean over directions.", "The distance to the next band is the least at one k-point, among the states within 0.1 eV of the edge.", "A density-of-states mass is that of one band with both spins which would hold as many carriers.", "Spin–orbit coupling on its heavy atoms can change the masses markedly.", "The moments are held in their order, which a real crystal may have lost at 300 K. Another order, even of nearly the same energy, can halve or double a heavy mass.", "These masses can depend strongly on the U, and with the same U two codes differed by a quarter in one of our tests. Real carriers in such a crystal may hop as small polarons, which are left out.", "Coordinates of k are in the reciprocal axes of the conventional cell.", "The remaining notes are on the crystal's structure and ground state.", "In our tests on oxides of divalent Mn or Ni, the gap in r²SCAN with a U was mostly too narrow, by up to 1.8 eV.", "r²SCAN+U can choose the wrong magnetic order, or give one to a crystal that really has none."], "caution": "Some of these results are doubtful; see the notes after them.", "values": {"electron_mass_mₑ": 11, "electron_masses_by_direction_mₑ": {"in the ab plane": 10, "along c": 12}, "electron_density_of_states_mass_mₑ": 10, "effective_density_of_conduction_states_at_300_K_per_cm3": 8.4e+20, "conduction_bottom_at": "zone-boundary point k = (0.5, 0, 0.5)", "distance_to_the_next_conduction_band_of_its_spin_eV": 0.0, "distance_to_the_conduction_bottom_of_the_other_spin_eV": 0.75, "hole_mass_mₑ": 6.7, "hole_masses_by_direction_mₑ": {"in the ab plane": 6.6, "along c": 6.8}, "hole_density_of_states_mass_mₑ": 11, "effective_density_of_valence_states_at_300_K_per_cm3": 9.6e+20, "valence_top_at": "near k = (0, 1, 0.03)", "distance_to_the_next_valence_band_of_its_spin_eV": 0.05, "distance_to_the_valence_top_of_the_other_spin_eV": 0.0}, "structure": {"cell": {"a": 10.182, "c": 7.149}, "sites": [["Tl", "3a", 0, 0, 0], ["Ni", "3a", 0, 0, 0.4908], ["P", "9b", 0.1016, 0.7603, 0.3477], ["O", "9b", 0.0434, 0.6891, 0.5516], ["O", "9b", 0.081, 0.8937, 0.3195], ["O", "9b", 0.1898, 0.0791, 0.6564]], "relaxed_in": "r²SCAN+U (U = 2.4 eV on Ni)", "starting_structure": "a calculated one from the Open Quantum Materials Database"}, "ground_state": {"method": "r²SCAN+U", "program": "dft", "energy_above_hull_meV_per_atom": 0, "magnetic_order": "ferromagnetic", "kind_of_order_is_decided_in_this_method": false}, "notes_on_the_results": {"notes": ["The remaining notes are on the crystal's structure and ground state.", "The magnetic order is undecided, since the lowest states are too close to rank with confidence."], "on_the_method": {"known_error": "We have no test on magnets or on bands as narrow as its electrons' and holes', whose masses depend strongly on the functional and the U, and whose real carriers often hop as small polarons."}}, "run_times": {"this_property": ["r²SCAN+U single point with band energies, 7 runs (14 atoms, 6×6×6 k-mesh, spin-polarised): from 17 s (bands at 1 k-point) to 81 s (bands at 320 k-points) on 16 vCPUs, summing to 6.3 min.", "BoltzTraP2, band interpolation and Boltzmann transport (14 atoms, 9 bands, 573 irreducible k-points): 34 s on 4 vCPUs (AMD EPYC).", "Together these used 1.7 vCPU-hours."]}}